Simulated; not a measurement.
{"formula": "ScHfZrRh", "space_group": "P4mm", "property": "Bader charges", "method": {"name": "r²SCAN, with Bader's analysis of an all-electron density by linearised augmented plane waves (LAPW), on the structure that was relaxed by PAW", "program": "The DFT code, after a first analysis in the DFT code", "known_error": "LAPW is used since a first analysis by PAW showed a very flat density between the atoms. There a small change of the density can create, remove or multiply the electrons outside the atoms, and the DFT code warns that even a small error or strain can change an atom's charge by over 1 e. We give no figure for LAPW's own error, and these values are for one functional, one volume and one k-mesh, and for its default basis. A larger basis can still change or remove a faint maximum."}, "notes": ["A Bader charge is not an oxidation state: in a salt it's usually smaller, and in an alloy it also counts how the atoms share the space.", "Our own script averages the atoms' charges, and gives any maximum of the density on a bond between two like atoms of a non-metal or metalloid to those atoms.", "Electrons between the atoms, as in an electride, count as an atom's unless the density has a maximum there.", "The values leave out spin–orbit coupling."], "caution": "The crystal's structure or ground state is in some doubt; see the notes after the results.", "structure": {"cell": {"a": 3.265, "c": 7.559}, "sites": [["Sc", "1a", 0, 0, 0], ["Hf", "1a", 0, 0, 0.42], ["Zr", "1b", 0.5, 0.5, 0.6943], ["Rh", "1b", 0.5, 0.5, 0.2107]], "relaxed_in": "r²SCAN", "starting_structure": "a calculated one from the Alexandria database"}, "values": {"mean_charges_e": {"Sc": 1.33, "Hf": 0.82, "Zr": -0.12, "Rh": -1.95}, "mean_basin_volumes_Å3": {"Sc": 12.6, "Hf": 17.8, "Zr": 24.8, "Rh": 25.0}, "electrons_outside_the_atoms_per_formula_unit": 0.08}, "ground_state": {"method": "r²SCAN", "program": "dft", "energy_above_hull_meV_per_atom": 64, "magnetic_order": "ferromagnetic", "kind_of_order_is_decided_in_this_method": false}, "notes_on_the_results": {"notes": ["The density has maxima away from the nuclei, whose 0.08 electrons per formula unit belong to no atom.", "Those maxima are faint: on the way to a nearby nucleus the density falls by at most 0.033%. The charges of a formula unit's atoms add up to the electrons outside the atoms, and so depend on them too.", "A run by PAW on the same build, with a cutoff of 700 eV, has 0.09 electrons per formula unit outside the atoms, and the same charges within 0.01 e.", "The LAPW run was spin-polarised, and its cell of 4 atoms ended with an absolute magnetisation of 0.91 μB, for the first analysis's 0.90. Its warning lost_moment compares with the moments that it began with.", "The remaining notes are on the crystal's structure and ground state.", "The magnetic order is undecided, since the lowest states are too close to rank with confidence. DFT often gives a metal weak moments that the real one lacks, so this one's may not be real."]}, "run_times": {"this_property": ["r²SCAN single point with Bader charges (4 atoms, 2,700 k-points, spin-polarised): 2.7 min on 4 vCPUs (Intel Xeon).", "r²SCAN all-electron LAPW single point with Bader charges (4 atoms, 2,700 k-points, spin-polarised): 4.3 min on 4 vCPUs (Intel Xeon).", "r²SCAN single point with Bader charges (4 atoms, 2,700 k-points, spin-polarised, 700 eV cutoff): 7.8 min on 4 vCPUs (Intel Xeon).", "Together these used 59 vCPU-minutes."]}}